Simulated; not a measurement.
{"formula": "TbInO3", "space_group": "P6_3cm", "property": "relaxed structure and ground state", "method": {"name": "AM05", "program": "VASP 6.6.1", "in_general": "The crystal is relaxed with density functional theory in VASP, a plane-wave PAW code, using AM05, a GGA functional, with spin. DFT starts from a learned potential's guess (PET-MAD or PET-OMat) where that lies near the starting structure, and from the starting structure too where the guess goes far. A few collinear magnetic orders are tried wherever a moment survives, and the relaxation keeps the starting symmetry unless such an order lowers it. All this is at 0 K, for perfectly ordered crystals, without zero-point energy, spin–orbit coupling, a Hubbard U or long-range dispersion forces. VASP gives the energies, forces and stresses, and our own optimiser moves the atoms and the cell, with the stress corrected for the finite cutoff.", "caveats": ["Holding 4f in the core can leave false steps in formation energy against La and Lu, which keep it in the valence. We haven't measured them in AM05. A frozen 4f shell overstates the lanthanides' contraction. In our r²SCAN tests against measured cells, insulators' volumes were typically 2% too large with Pr or Nd and 1 to 2% too small with Dy to Tm, against 0.5% too large with Y, La or Lu.", "Tb's filled 4f level can really lie above the anions' bands, and narrow the gap greatly. Tb₂O₃'s measured optical gap is 3.8 eV (quoted by Gillen et al., arXiv:1208.0503), while in our test HSE06 gave 5.1 with that shell frozen.", "Our PAW files hold the 4f electrons of Tb in the core, as those of a trivalent ion, so its 4f moments and levels are left out unless a method treats that shell by name."]}, "notes": ["Tb is calculated as trivalent, with its 4f electrons held in the core, so their moment and levels are left out."], "structure": {"cell": {"a": 6.302, "c": 12.238}, "sites": [["Tb", "2a", 0, 0, 0], ["Tb", "4b", "1/3", "2/3", 0.0372], ["In", "6c", 0.3336, 0, 0.271], ["O", "2a", 0, 0, 0.3034], ["O", "4b", "1/3", "2/3", 0.2412], ["O", "6c", 0.3055, 0, 0.0995], ["O", "6c", 0.3625, 0, 0.4405]], "relaxed_in": "AM05", "starting_structure": "a measured one from the Crystallography Open Database", "before_relaxation": {"space_group": "P6_3cm", "cell": {"a": 6.309, "c": 12.307}, "sites": [["Tb", "2a", 0, 0, 0], ["Tb", "4b", "1/3", "2/3", 0.0321], ["In", "6c", 0.334, 0, 0.2688], ["O", "2a", 0, 0, 0.3], ["O", "4b", "1/3", "2/3", 0.246], ["O", "6c", 0.317, 0, 0.1001], ["O", "6c", 0.3654, 0, 0.4367]]}}, "values": {"volume_Å3_per_atom": 14.03, "density_g_per_cm3": 7.62, "band_gap_eV": 2.17, "least_direct_gap_eV": 2.31, "magnetic_order_without_4f_moments": "none"}, "measured": ["Measured at an unlisted temperature: a = 6.309 Å and c = 12.307 Å (Min et al., Crystals, 2023; COD 1568586). The relaxed volume is 0.8% smaller. In the measured cell, the relaxed fractional coordinates put every atom within 0.08 Å of its measured place."], "notes_on_the_results": {"notes": ["Relaxed TbInO₃: space group P6_3cm, 30 atoms in the primitive cell, 14.03 Å³ per atom, 7.62 g/cm³", "Neighbours: Tb1 and Tb2 have 7 O at 2.28 to 2.50 Å. In has 5 O at 2.08 to 2.14 Å [InO₅ trigonal bipyramid]. O1 and O2 have 3 In at 2.13 to 2.14 Å and 1 Tb at 2.41 to 2.50 Å. O3 and O4 have 1 In at 2.08 to 2.11 Å and 3 Tb at 2.28 to 2.40 Å. The shortest Tb–In distance is 3.50 Å, In–In 3.64 Å and Tb–Tb 3.64 Å.", "Elemental O couldn't be calculated in AM05, so there is no formation energy.", "Holding 4f in the core can leave false steps in formation energy against La and Lu, which keep it in the valence. We haven't measured them in AM05. A frozen 4f shell overstates the lanthanides' contraction. In our r²SCAN tests against measured cells, insulators' volumes were typically 2% too large with Pr or Nd and 1 to 2% too small with Dy to Tm, against 0.5% too large with Y, La or Lu. Tb's filled 4f level can really lie above the anions' bands, and narrow the gap greatly. Tb₂O₃'s measured optical gap is 3.8 eV (quoted by Gillen et al., arXiv:1208.0503), while in our test HSE06 gave 5.1 with that shell frozen.", "Magnetism: no moments survive from a start with parallel spins. Tb's 4f moment is left out, since its 4f electrons are held in the core.", "Band gap (AM05): 2.17 eV, indirect, from a point near k = (0.39, 0, 0) to Γ. The least direct gap is 2.31 eV, at Γ. Here k is in the reciprocal axes of the conventional cell."]}, "run_times": {"this_calculation": ["The learned potential PET-OMat, first guess at the structure, which DFT may not use (30 atoms): 9 s on 4 vCPUs (AMD EPYC).", "VASP, AM05 single point, 2 runs (30 atoms): 1.9 min (18 k-points, spin-polarised, light settings) and 2.9 min (75 k-points) on 32 vCPUs (AMD EPYC).", "The learned potential PET-OMat, finite-difference Hessian to precondition DFT's relaxation (30 atoms): 10 s on 4 vCPUs (AMD EPYC).", "VASP, AM05 relaxation (30 atoms, 18 k-points, 3 steps): 2.4 min on 32 vCPUs (Intel Xeon).", "VASP, AM05 single point with band energies (30 atoms, 32 k-points, bands at 53 k-points): 9.3 min on 32 vCPUs (AMD EPYC).", "Together these used 8.8 vCPU-hours."]}}